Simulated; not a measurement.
{"formula": "LaFeSi2", "space_group": "Cmcm", "property": "magnetic moments under pressure", "method": {"name": "r²SCAN, from cells of slightly less and more volume with the shape and atoms relaxed, at 0 K", "program": "dft", "known_error": "In our tests of r²SCAN on three strongly magnetic metals, the net moment's fall with pressure was within 12% of the measured one in two of them, but three times too small in YFe₂, and in 29 crystals whose d ln m/d ln V was 1 or more, another meta-GGA found no magnetic order in half, and typically differed by a factor of two in the rest."}, "notes": ["The remaining notes are on the crystal's structure and ground state.", "r²SCAN puts the magnetic metals Cr, Fe and Co too low in energy beside many of their compounds, so one that has been made can seem unstable, most of all where that element is among its competing phases.", "r²SCAN can give a metal moments that are too large, or that the real one lacks, and can choose the wrong order."], "caution": "The crystal's structure or ground state is in some doubt; see the notes after the results.", "values": {"log_moment_slope_with_log_volume": 1.4, "hydrostatic_bulk_modulus_GPa": 95.6}, "structure": {"cell": {"a": 4.224, "b": 17.221, "c": 4.092}, "sites": [["La", "4c", 0, 0.1051, 0.25], ["Fe", "4c", 0, 0.7498, 0.25], ["Si", "4c", 0, 0.3158, 0.25], ["Si", "4c", 0, 0.4632, 0.25]], "relaxed_in": "r²SCAN", "starting_structure": "a calculated one from the Materials Project"}, "ground_state": {"method": "r²SCAN", "program": "dft", "energy_above_hull_meV_per_atom": 3, "magnetic_order": "antiferromagnetic"}, "notes_on_the_results": {"notes": ["With 2% less and more volume (steps of 0.02 in ln V), and the shape and atoms relaxed, in the same magnetic order, the pressure changes by +2.00 and −1.83 GPa, which is a bulk modulus of 95.6 GPa. Each 1% of volume changes a by 0.34%, b by 0.36% and c by 0.30%.", "The integral of the spin density's size, which is 0.68 μB per atom, changes by −2.91% when squeezed and by +2.70% when stretched, so d ln m/d ln V is 1.40.", "The remaining notes are on the crystal's structure and ground state.", "An estimate puts this formula's other structure higher. It rests on a stored DFT result in the DFT code's r²SCAN.", "In its magnetic order, a distortion strains the crystal by up to 0.8%, which is averaged out in the structure that is given."]}, "run_times": {"this_property": ["r²SCAN relaxation in a fixed cell, 9 runs (16 atoms, 350 k-points, spin-polarised): from 99 s (1 step) to 8.6 min (3 steps) on 16 vCPUs, summing to 50 min."]}}